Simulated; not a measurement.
{"formula": "Mg3HgS4", "space_group": "P-43m", "property": "doping limits", "method": {"name": "r²SCAN supercells of the charged native defects, at one k-point, corrected for their size, and set against HSE06's band edges", "program": "VASP 6.6.1, with our DFT code for the band edges and the permittivity, and pydefect 0.10.1 for the correction", "known_error": "Where two crystals' limits differed by 0.75 eV or more, the one with the lower value had reached the higher measured carrier density in 26 of 26 p-type pairs, mostly against three oxides, and 36 of 47 n-type ones, and in wide gaps the limits can be too hopeful by 0.7 eV or more."}, "notes": ["The limits are from vacancies of Mg, Hg and S; interstitial Mg, Hg and S; the antisites S on Mg, S on Hg, Mg on S and Hg on S. Net charges are in brackets, with any spin. With its electrons paired, each is taken at its usual charges, or, if it has none, at growing charges of both signs, up to one that is too great for it, and beyond 4 only as far as its ions' full charges lead. Unpaired electrons are tried where one of those states has a level for them. A listed state needn't be the defect's stable one anywhere in the gap, and at a high charge may include carriers that the host traps beside it. The supercell has 48 atoms, and its images lie 9.9 Å apart. There, at one mean-value k-point, away from Γ, VASP relaxed 57 defect structures with PBEsol, and then, with r²SCAN, each defect's best at each charge that it held. A relaxation stops, often at its first step in the second functional, once it is predicted to gain under 4 meV more in the first or 8 meV in the second, and that gain is counted. One that runs out of steps may have up to 50 meV left. The size correction (after Kumagai and Oba) uses a static permittivity of 8.5.", "A limit is the Fermi level at which the first of these native defects costs nothing, and says nothing of whether a dopant dissolves or is shallow.", "The remaining notes are on the crystal's structure and ground state.", "The gap in r²SCAN is typically 20 to 30% too narrow, by our tests."], "caution": "Some of these results are doubtful; see the notes after them.", "values": {"host_band_gap_eV": 2.98, "p_type_limit_above_valence_band_eV": 0.45, "n_type_limit_below_conduction_band_eV": -0.03, "growth_for_these_limits": "the best for each doping"}, "structure": {"cell": {"a": 5.724}, "sites": [["Mg", "3c", 0, 0.5, 0.5], ["Hg", "1a", 0, 0, 0], ["S", "4e", 0.2587, 0.2587, 0.2587]], "relaxed_in": "r²SCAN", "starting_structure": "a calculated one, made by putting other elements into a structure from the Materials Project or the Crystallography Open Database and relaxing it with the learned potential PET-OMat"}, "ground_state": {"method": "r²SCAN", "program": "our DFT code", "energy_above_hull_meV_per_atom": 34, "magnetic_order": "none"}, "notes_on_the_results": {"notes": ["Aligned by the mean electrostatic potential, HSE06's valence-band top lies 0.41 eV below r²SCAN's, and its conduction-band bottom 0.17 eV above r²SCAN's, whose gap is 2.40 eV with the supercell's settings. These values leave out spin–orbit coupling, which narrows the ground state's gap by 0.02 eV. The chemical potentials are bounded by the crystal's competing phases, calculated in our DFT code with r²SCAN at 0 K. Any lower form of its own formula is ignored. These energies put the crystal 34 meV per atom above its competing phases of other formulas, so it is taken as level with them, which narrows the chemical potentials' range or fixes them.", "p-type limit: 0.45 eV, counted from the valence-band top into the gap. With the Fermi level there, interstitial Mg (2+) costs nothing. This is with chemical potentials, counted from the elements at 0 K, of −3.35 eV for Mg, −0.48 eV for Hg and 0.00 eV for S, in equilibrium with elemental S, solid HgS from the Materials Project and solid MgS from the Materials Project.", "In that growth, with the Fermi level at the valence-band top, the formation energies, in the order in which the donors would pin it, are −0.90 eV for interstitial Mg (2+), −0.60 eV for interstitial Hg (2+), −0.02 eV for the S vacancy (2+), 0.29 eV for S on Mg (3+, spin 1/2), 0.24 eV for S on Mg (2+), 0.30 eV for Hg on S (2+), 0.80 eV for S on Mg (4+), 1.02 eV for S on Hg (3+, spin 1/2), 1.40 eV for Mg on S (4+), 0.95 eV for S on Hg (2+), 2.02 eV for Mg on S (3+, spin 1/2), 1.00 eV for S on Mg (+, spin 1/2), 2.23 eV for Mg on S (2+), 1.33 eV for S on Hg (+, spin 1/2), 1.63 eV for interstitial Hg (+, spin 1/2), 1.87 eV for interstitial Mg (+, spin 1/2), 1.93 eV for the S vacancy (+, spin 1/2), 2.53 eV for Hg on S (+, spin 1/2) and 4.57 eV for Mg on S (+, spin 1/2). Where a defect costs more at a greater charge, by these energies it never takes that charge with the Fermi level in the gap. For a lower form of Mg on S (4+) and Hg on S (4+) there is only a rough estimate from PBEsol, by which each would pin the Fermi level later. Interstitial Mg (2+) has 4 S at 2.40 Å.", "n-type limit: −0.03 eV, counted from the conduction-band bottom into the gap, and so inside the band. Only with the Fermi level there would the Mg vacancy (2−) cost nothing. In a gap this wide, the error in that edge leaves it open whether n-type doping is hindered. This is with chemical potentials, counted from the elements at 0 K, of −2.87 eV for Mg, 0.00 eV for Hg and −0.48 eV for S, in equilibrium with elemental Hg, solid HgS from the Materials Project and solid MgS from the Materials Project.", "In that growth, with the Fermi level at the conduction-band bottom, the formation energies, in the order in which the acceptors would pin it, are 0.05 eV for the Mg vacancy (2−), 0.28 eV for the Hg vacancy (2−), 1.79 eV for S on Mg (2−), 1.97 eV for interstitial S (2−), 1.60 eV for the Mg vacancy (−, spin 1/2), 1.75 eV for the Hg vacancy (−, spin 1/2), 3.64 eV for Hg on S (2−), 3.73 eV for the S vacancy (2−), 8.86 eV for Mg on S (4−), 2.22 eV for S on Mg (−, spin 1/2), 7.20 eV for Mg on S (3−, spin 1/2), 2.67 eV for interstitial S (−, spin 1/2), 6.71 eV for Mg on S (2−), 3.98 eV for Hg on S (−, spin 1/2) and 5.92 eV for Mg on S (−, spin 1/2). Where a defect costs more at a greater charge, by these energies it never takes that charge with the Fermi level in the gap. For S on Mg (4−) and a lower form of Mg on S (4−) there is only a rough estimate from PBEsol, by which each would pin the Fermi level later. Around the Mg vacancy (2−), its 4 nearest S (at first 2.45 Å away) move about 0.05 Å inwards.", "HSE06 often falls short in a gap this wide. DD-RSH-CAM, a hybrid whose exact exchange follows the crystal's screening in r²SCAN, puts the band edges 3.8 eV apart, by our DFT code and without spin–orbit coupling. With its edges in place of HSE06's, the same defects would give a p-type limit of 0.94 eV and an n-type limit of 0.32 eV. In our tests on four oxides and nitrides, published n-type limits lay within about 0.2 eV of DD-RSH-CAM's, and three p-type ones between the two hybrids'.", "S on Hg (4+) is left out, since it doesn't hold that charge here, and takes electrons from the valence band or from distant atoms. The S vacancy (−), Hg on S (4−) and Hg on S (3−) are left out, since each doesn't hold that charge here, and gives electrons to the conduction band or to distant atoms. Whether a defect holds a charge was tested only in PBEsol or r²SCAN, so a state that is left out might be held with the Fermi level between r²SCAN's band edge and HSE06's. The n-type limit lies beyond r²SCAN's own band edge, so such a state could pin the Fermi level sooner.", "Another form of this crystal is 4 meV per atom lower, so this one may be unstable to a distortion that this supercell can't hold."]}, "run_times": {"this_property": ["Our DFT code, r²SCAN single point (8 atoms, 54 k-points): 3 s on 4 vCPUs (AMD EPYC 9R45).", "Our DFT code, HSE06 single point with band energies (8 atoms, 54 k-points, bands at 2 k-points): 20 s on 16 vCPUs (AMD EPYC).", "Our DFT code, r²SCAN single point with band energies (8 atoms, 5×5×5 k-mesh, bands at 4 k-points): 5 s on 4 vCPUs (Intel Xeon 6975P-C).", "Our DFT code, r²SCAN DFPT Γ-point phonons, permittivity and Born charges with their ground state (8 atoms, 5×5×5 k-mesh, further k-points of its own for the field's response): 23 s on 16 vCPUs (AMD EPYC).", "pydefect, finite-size charge corrections, 91 runs: 2 to 3 s each on 4 vCPUs, summing to 3.1 min.", "Our DFT code, r²SCAN DFPT permittivity and Born charges with their ground state (8 atoms, 5×5×5 k-mesh, further k-points of its own for the field's response): 29 s on 4 vCPUs (AMD EPYC).", "Our DFT code, RPA@r²SCAN dielectric matrix at one q-point with its ground state (8 atoms, 4 k-points, 782 empty bands, 150 eV screening cutoff): 13 s on 16 vCPUs (AMD EPYC).", "Our DFT code, DD-RSH-CAM single point (8 atoms, 54 k-points): 19 s on 16 vCPUs (AMD EPYC).", "Our DFT code, DD-RSH-CAM's screened stand-in single point with band energies (8 atoms, 54 k-points, bands at 2 k-points): 31 s on 16 vCPUs (AMD EPYC).", "Its runs, timed or not, include those on the perfect crystal, and any on an element, but not those behind its hull of competing phases."]}}